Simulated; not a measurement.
{"formula": "LaIr4Ga6", "space_group": "P-6m2", "property": "Bader charges", "method": {"name": "r²SCAN, with Bader's analysis of the density", "program": "our DFT code", "known_error": "In our tests on over 100 crystals, our DFT code's and VASP's mean charges of an element differed by 0.01 e in the median, and by about 0.3 e at most, in perchlorates, where our DFT code's match a calculation with all the electrons."}, "notes": ["Sites are numbered by element in the order of the structure's list, and are given only where an element's atoms differ by 0.05 e or more.", "A Bader charge is not an oxidation state: in a salt it's usually smaller, and in an alloy it also counts how the atoms share the space.", "Our own script averages the atoms' charges, and gives any maximum of the density on a bond between two like atoms of a non-metal or metalloid to those atoms.", "Electrons between the atoms, as in an electride, count as an atom's unless the density has a maximum there.", "The values leave out spin–orbit coupling."], "structure": {"cell": {"a": 7.346, "c": 3.953}, "sites": [["La", "1a", 0, 0, 0], ["Ir", "1c", "1/3", "2/3", 0], ["Ir", "3k", 0.7953, 0.2047, 0.5], ["Ga", "3j", 0.5327, 0.4673, 0], ["Ga", "3k", 0.1964, 0.8036, 0.5]], "relaxed_in": "r²SCAN", "starting_structure": "a calculated one from the Alexandria database"}, "values": {"mean_charges_e": {"La": 1.62, "Ir": -1.25, "Ga": 0.56}, "charges_of_unlike_sites_e": {"Ir1": -1.47, "Ir2": -1.17, "Ga1": 0.66, "Ga2": 0.46}, "mean_basin_volumes_Å3": {"La": 20.5, "Ir": 21.6, "Ga": 12.9}}, "ground_state": {"method": "r²SCAN", "program": "our DFT code", "energy_above_hull_meV_per_atom": 34, "magnetic_order": "none"}, "run_times": {"this_property": ["Our DFT code, r²SCAN single point with Bader charges (11 atoms, 637 k-points): 37 s on 4 vCPUs (AMD EPYC)."]}}